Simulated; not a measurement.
{"formula": "CrOSe", "space_group": "C2/m", "property": "magnetic ground state among collinear orders", "method": {"name": "r²SCAN", "program": "dft", "known_error": "On insulators without a U in our tests, it told rightly whether a magnet has a net moment or is an antiferromagnet in 124 of 135, missed measured ordered moments by 0.4 μB on average, and gave an order to 9 of 22 that really have none. Its competing phases and elements may have used any of our builds. Put on one zero, their energies agreed within 0.13 meV per atom in nine of ten, but about one magnetic run in fifty ended in another state."}, "notes": ["The moments are spins alone, and a site's is that within a sphere whose radius is about 0.4 of its atom's shortest bond."], "caution": "Some of these results are doubtful; see the notes after them.", "structure": {"cell": {"a": 14.544, "b": 3.382, "c": 3.894, "beta": 102.95}, "sites": [["Cr", "4i", 0.1925, 0, 0.1993], ["O", "4i", 0.2216, 0, 0.7265], ["Se", "4i", 0.431, 0, 0.7735]], "relaxed_in": "r²SCAN", "starting_structure": "a calculated one from the Alexandria database"}, "values": {"magnetic_order": "antiferromagnetic", "kind_of_order_is_decided_in_this_method": true, "net_moment_μB_per_formula_unit": 0.0, "site_moments_μB": {"Cr": [2.46, -2.46], "Se": [0.1, -0.1]}, "list_of_orders": [{"order": "the ground state's order (spins opposed in all of the Cr–Cr pairs at 3.07 Å, none at 3.88 Å and all at 5.45 Å)", "energy_meV_per_magnetic_atom": -27}, {"order": "spins opposed in none of the Cr–Cr pairs at 3.07 Å, none at 3.88 Å and all at 5.45 Å", "energy_meV_per_magnetic_atom": -19.3}, {"order": "spins opposed in half of the Cr–Cr pairs at 3.07 Å, all at 3.88 Å and all at 5.45 Å", "energy_meV_per_magnetic_atom": -7.5}, {"order": "spins opposed in all of the Cr–Cr pairs at 3.07 Å, none at 3.88 Å and none at 5.45 Å", "energy_meV_per_magnetic_atom": -3.5}, {"order": "parallel spins", "energy_meV_per_magnetic_atom": 0}]}, "ground_state": {"method": "r²SCAN", "program": "dft", "energy_above_hull_meV_per_atom": 190}, "notes_on_the_results": {"notes": ["By their coarse meshes of k-points, the list's energies can be several meV off.", "Spins are opposed in all of the Cr–Cr pairs at 3.04 Å and in all at 3.06 Å. The spins form alternating (100) layers, 1.6 to 5.5 Å apart. The pairs that O bridges at over 140° are Cr–O–Cr at 3.89 Å (156°), all parallel.", "This is the lowest state found from 13 collinear starts. The list's distances and energies, per Cr, are from rougher runs with fewer k-points, on the structure relaxed from parallel spins. With the two compared states relaxed and with the full k-points, this state lies 30 meV per Cr below parallel spins. The list leaves out further states, from −0.4 up.", "Without a U, the gap in r²SCAN of a compound with moments on an open d shell can be several times too narrow."]}}